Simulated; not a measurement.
{"formula": "C10H10F2S2", "space_group": "P-1", "property": "spin–orbit splittings at the band edges", "method": {"name": "r²SCAN with spin–orbit coupling", "program": "dft", "known_error": "In our tests on 11 semiconductors with no atom heavier than tellurium, r²SCAN's split-off energies were typically 5% under the measured ones (in Carrier and Wei, arXiv:cond-mat/0403409), while its gaps are usually too narrow, and its spin splittings have had only one test against measurement (Sakano et al., arXiv:1205.3005)."}, "notes": ["The bands, and so the gap, were made self-consistent with spin–orbit coupling, with no atom moved.", "The crystal has an inversion, which with time reversal keeps every level twofold, so no band's spins are split.", "Coordinates of k are in the reciprocal axes of the conventional cell.", "The remaining notes are on the crystal's structure and ground state.", "In a crystal of molecules, the gap in r²SCAN+rVV10 was typically 35 to 45% narrower than by G₀W₀ in our tests."], "structure": {"cell": {"a": 5.18, "b": 7.567, "c": 12.797, "alpha": 83.03, "beta": 84.33, "gamma": 75.15}, "sites": [["C", "2i", 0.0286, 0.4367, 0.2063], ["C", "2i", 0.0157, 0.4229, 0.7168], ["C", "2i", 0.0219, 0.0779, 0.6712], ["C", "2i", 0.1325, 0.1702, 0.0617], ["C", "2i", 0.1041, 0.6923, 0.9403], ["C", "2i", 0.1504, 0.5636, 0.8681], ["C", "2i", 0.2617, 0.2949, 0.204], ["C", "2i", 0.2517, 0.2755, 0.5362], ["C", "2i", 0.2527, 0.0841, 0.5888], ["C", "2i", 0.318, 0.1615, 0.1347], ["H", "2i", 0.0288, 0.9363, 0.7027], ["H", "2i", 0.0619, 0.3379, 0.4999], ["H", "2i", 0.1567, 0.5451, 0.3311], ["H", "2i", 0.1716, 0.8628, 0.3627], ["H", "2i", 0.1734, 0.0687, 0.0055], ["H", "2i", 0.2501, 0.682, 0.9973], ["H", "2i", 0.2368, -0.0008, 0.5271], ["H", "2i", 0.4125, 0.2711, 0.4739], ["H", "2i", 0.4425, 0.0215, 0.6242], ["H", "2i", 0.4998, 0.0523, 0.1404], ["S", "2i", 0.0274, 0.1959, 0.7857], ["S", "2i", 0.3077, 0.4302, 0.6246], ["F", "2i", 0.3793, 0.4308, 0.8702], ["F", "2i", 0.4422, 0.2861, 0.275]], "relaxed_in": "r²SCAN+rVV10", "starting_structure": "a measured one from the Crystallography Open Database"}, "values": {"r²SCAN_gap_without_the_coupling_eV": 3.34, "r²SCAN_gap_with_the_coupling_eV": 3.34, "valence_top_at": "near k = (0.5, 0.08, 0.5)", "conduction_bottom_at": "zone-boundary point k = (0.5, 0.5, 0.5)", "valence_spin_splitting_meV": 0, "valence_spin_splitting_coefficient_α_eV_Å": 0, "conduction_spin_splitting_meV": 0, "conduction_spin_splitting_coefficient_α_eV_Å": 0}, "ground_state": {"method": "r²SCAN+rVV10", "program": "dft", "energy_above_hull_meV_per_atom": 178, "magnetic_order": "none"}, "notes_on_the_results": {"notes": ["Without the coupling, neither edge is a threefold level that lies clear of the other bands, so no split-off energy is given.", "The remaining notes are on the crystal's structure and ground state.", "Its volume ends 8% smaller than in the measured structure from which it began. The calculation leaves out thermal and zero-point expansion."]}, "run_times": {"this_property": ["r²SCAN single point, 2 runs (48 atoms): 6 s (24 k-points) and 17 s (96 k-points) on 16 vCPUs (AMD EPYC).", "r²SCAN single point with band energies, 3 runs (48 atoms, 24 k-points): from 11 s (bands at 30 k-points) to 20 s (bands at 107 k-points) on 16 vCPUs (AMD EPYC), summing to 47 s.", "r²SCAN+SOC single point with band energies (48 atoms, 24 k-points, with a search for the band edges over many further k-points): 20 s on 16 vCPUs (AMD EPYC).", "Together these used 24 vCPU-minutes."]}}